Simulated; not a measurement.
{"property": "migration barrier of a dopant or an impurity", "host": "Ta", "host_structure": "bcc", "guest": "Zn", "defect": "Zn on a site of Ta, paired with a vacancy of Ta", "definition": "The highest point of the lowest path that was found on which the guest can travel without end in at least one direction, counted from the defect's lowest form (a form is a relaxed local minimum). As for diffusion in equilibrium, the path needn't pass through that form, though a guest that starts there has to get out of it first. Only paths on which the vacancy stays within 4.7 Å of the guest's site count, so the path has any way that the vacancy needs round the guest as well as their exchange. It leaves out the energy to form the vacancy.", "method": "Plane-wave PAW DFT in our DFT code, on the host's r²SCAN lattice, with the supercell fixed and all atoms free. Forms were relaxed from many starts and joined by climbing-image elastic bands, in r²SCAN at 420 eV, in 128 sites with 2×2×2 k-points. In all it took 8 relaxations and 11 bands in r²SCAN. r²SCAN's barrier is from single points on the deciding structures, at 520 eV with 4×4×4 k-points. It has no spin polarisation. There is no zero-point, thermal, spin–orbit or added dispersion term.", "known_errors": "r²SCAN missed 10 measured activation energies of solutes in Cu and Al by 0.23 eV on average (at worst 0.56 too low). No other host was checked. The search can miss a lower form or path. A second one, with other random starts and twice the effort, moved 3 of 97 barriers by over 0.1 eV. VASP, on the same structures, came within 0.02 eV of 18 r²SCAN barriers of closed-shell defects in hosts with a gap, on average, and 0.11 at worst.", "migration_barrier_eV": {"r2SCAN": 0.95}, "r2SCAN_barrier_is_for_travel": "in all three dimensions", "highest_hop_in_which_the_guest_moves": {"top_over_the_lowest_form_eV": {"r2SCAN": 0.87}, "top_over_its_own_lower_end_in_r2SCAN_as_relaxed_eV": 0.62}, "diffusion_by_thermal_vacancies": {"about": "The activation energy is the formation energy, less the binding (positive if they attract), plus the migration barrier, all in r²SCAN.", "r2SCAN_vacancy_formation_eV": 3.05, "r2SCAN_binding_of_the_lowest_pair_eV": 0.35, "r2SCAN_activation_energy_eV": 3.64}, "directions": {"about": "These are r²SCAN's as relaxed, and those by extent count from form A. Directions and planes are in the conventional cell, and stand for their equivalents, which together may span more dimensions than one path does. All but the lowest had a lighter search, and so are upper bounds.", "r2SCAN_barriers_by_extent_of_travel_eV": {"in all three dimensions": 0.93}}, "path": {"about": "Structures and energies here are r²SCAN's as relaxed, before the final single points, and energies count from form A. A letter stands for all of a form's copies by symmetry, and a hop may be taken either way. Up to five of the lowest forms are listed, with those on the path. Other atoms than those named may lie well off their sites.", "forms": {"A": {"r2SCAN_energy_eV": 0.0, "is": "Zn on a site of Ta, with a site of Ta empty 3.3 Å from its own. Nearest to the guest are 8 Ta at 2.84 to 2.86 Å and 5 Ta at 3.22 to 3.28 Å."}, "B": {"r2SCAN_energy_eV": 0.25, "is": "Zn on a site of Ta, with a site of Ta empty 2.9 Å from its own. Nearest to the guest are 7 Ta at 2.86 to 2.92 Å and 6 Ta at 3.19 to 3.34 Å."}, "C": {"r2SCAN_energy_eV": 0.38, "is": "Zn on a site of Ta, with a site of Ta empty 4.7 Å from its own. Nearest to the guest are 8 Ta at 2.87 to 2.91 Å and 6 Ta at 3.27 to 3.36 Å."}}, "hops": [{"hop": 1, "between": ["B", "A"], "largest_moves": "Ta by 2.5 Å", "r2SCAN_energies_along_it_eV": [0.25, 0.41, 0.71, 0.93, 0.7, 0.24, 0.0], "is_the_highest": true}, {"hop": 2, "between": ["B", "B"], "largest_moves": "Zn by 2.8 Å", "r2SCAN_energies_along_it_eV": [0.25, 0.4, 0.73, 0.87, 0.84, 0.57, 0.35, 0.25]}], "a_sequence_of_hops_that_repeats": [1, 2, 1], "at_the_highest_saddle": "Nearest to the guest are 8 Ta at 2.80 to 2.94 Å and 5 Ta at 3.20 to 3.29 Å."}, "r2SCAN_as_relaxed_by_sites_in_the_supercell_eV": {"128": 0.93}, "structures": {"about": "The cells are the host's r²SCAN ones. The atoms are those within 4.5 Å of the guest, in Å from it, as r²SCAN relaxed them. The saddle needn't lie beside the lowest form.", "space_group": "Im-3m (229)", "conventional_cell_ang": [[3.305, 0.0, 0.0], [0.0, 3.305, 0.0], [0.0, 0.0, 3.305]], "supercell_ang": [[0.0, 13.219, 0.0], [13.219, 0.0, 0.0], [0.0, 0.0, -13.219]], "lowest_form": ["Zn 0.00 0.00 0.00", "Ta -1.57 -1.67 1.67", "Ta -1.57 1.67 -1.67", "Ta -1.57 -1.67 -1.67", "Ta -1.57 1.67 1.67", "Ta 1.83 1.56 1.56", "Ta 1.83 1.56 -1.56", "Ta 1.83 -1.56 1.56", "Ta 1.83 -1.56 -1.56", "Ta -3.22 0.00 0.00", "Ta 0.10 0.00 -3.28", "Ta 0.10 3.28 0.00", "Ta 0.10 -3.28 0.00", "Ta 0.10 0.00 3.28"], "highest_saddle": ["Zn 0.00 0.00 0.00", "Ta 0.83 2.54 -0.83", "Ta 1.68 -1.55 1.66", "Ta -1.66 -1.55 -1.68", "Ta 1.65 -1.60 -1.65", "Ta -1.53 1.84 1.53", "Ta -1.68 -1.57 1.68", "Ta 1.63 1.76 1.71", "Ta -1.71 1.76 -1.63", "Ta 0.00 -3.20 0.00", "Ta 3.22 0.19 -0.07", "Ta 0.07 0.19 -3.22", "Ta -0.02 0.08 3.29", "Ta -3.29 0.08 0.01"]}, "warnings_in_any_run_including_those_set_aside": {"cutoff_below_recommended": "The cutoff of 420 eV is below the recommended 500 eV."}, "run_times": ["a stretch of the search, which is many r²SCAN relaxations and elastic bands, in our DFT code, 2 runs (127 atoms): 499 to 6,472 s each on 32 vCPUs (AMD EPYC).", "r²SCAN single point, at the higher cutoff and on the finer mesh, in our DFT code, 4 runs (127 atoms): 421 to 488 s each on 16 vCPUs (AMD EPYC).", "r²SCAN relaxation and single point of a cell without the pair, in our DFT code, 3 runs (127 to 128 atoms): 551 to 767 s each on 16 vCPUs (AMD EPYC)."]}